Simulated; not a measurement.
{"formula": "SiN2", "space_group": "Pa-3", "property": "surface energy and band edges", "of": {"face": "(1 0 0)", "termination": "N, with Si at 0.43 Å beneath it as cut"}, "method": {"name": "r²SCAN on a slab, with HSE06 for the band edges that are marked so", "program": "dft", "known_error": "In our tests on ten faces, ionisation energies were on average 0.4 eV off in HSE06 and 0.8 in r²SCAN, and up to 1.1 and 1.7 too low (MgO), and seven faces' affinities 0.3 and 0.4 eV off on average, and up to 0.9 and 1.2; the surface energy is untested."}, "notes": ["The band edges are the crystal's own, and leave out the face's states in the gap.", "The cut breaks 20.3 Si–N (1.89 Å) bonds per nm², for the two new faces together.", "The slab is bare and stoichiometric. A learned potential (PET-OMat) chose its cut and starting positions, from which r²SCAN relaxed it, with its middle held. A reconstruction may have been missed.", "The remaining notes are on the crystal's structure and ground state.", "The gap in r²SCAN is typically 20 to 30% too narrow, by our tests."], "caution": "Some of these results are doubtful; see the notes after them.", "values": {"surface_energy_J_per_m2": 2.5, "ionisation_energy_eV": 6.81, "electron_affinity_eV": 1.06, "ionisation_energy_hse06_eV": 7.36, "electron_affinity_hse06_eV": 0.63, "gap_at_face_eV": 3.89, "filled_surface_states_above_valence_top_eV": 0.7, "empty_surface_states_below_conduction_bottom_eV": 1.16, "tensile_surface_stress_averaged_over_directions_N_per_m": 4.7, "outer_atoms_move_out_from_slab_middle_A": {"N": 0.01}}, "structure": {"cell": {"a": 4.44}, "sites": [["Si", "4a", 0, 0, 0], ["N", "8c", 0.4043, 0.4043, 0.4043]], "relaxed_in": "r²SCAN", "starting_structure": "a calculated one from the Open Quantum Materials Database", "slab": {"atoms": 60, "thickness_A": 22.2, "surface_cell": {"a": 4.44, "b": 4.44, "gamma": 90.0}}}, "ground_state": {"method": "r²SCAN", "program": "dft", "energy_above_hull_meV_per_atom": 375, "magnetic_order": "none"}, "notes_on_the_results": {"notes": ["The face's states suggest that broken Si–N bonds are left dangling, and a face that rebonds can have a far lower energy and other band edges."]}, "run_times": {"this_property": ["The learned potential PET-OMat, first guess at the structure, which DFT may not use (12 atoms): 16 s on 4 vCPUs (AMD EPYC).", "The learned potential PET-OMat, screening and relaxations of candidate slabs, 3 runs (at most 128 atoms): from 56 s (1 face) to 5.0 min (9 faces) on 16 vCPUs, summing to 7.0 min.", "r²SCAN relaxation in a fixed cell, 6 runs (cell with vacuum): from 13 s (36 atoms, 16 k-points, 5 steps) to 80 s (108 atoms, 8 k-points, 10 steps) on 16 vCPUs, summing to 4.4 min.", "r²SCAN single point, 5 runs: from 7 s (12 atoms, 150 k-points) to 24 s (36 atoms, 25 k-points, cell with vacuum) on 4 vCPUs (AMD EPYC), summing to 62 s.", "r²SCAN single point, 8 runs (cell with vacuum): from 11 s (72 atoms, 6 k-points) to 59 s (108 atoms, 15 k-points) on 16 vCPUs (AMD EPYC), summing to 4.2 min.", "r²SCAN single point with band energies, 3 runs (cell with vacuum): from 58 s (60 atoms, 25 k-points, bands at 39 k-points) to 2.1 min (108 atoms, 15 k-points, bands at 26 k-points) on 16 vCPUs (AMD EPYC), summing to 4.7 min.", "r²SCAN single point with band energies, 2 runs (12 atoms, bands at 1 k-point): 5 s (54 k-points) and 5 s (5×5×5 k-mesh) on 4 vCPUs (AMD EPYC).", "HSE06 single point with band energies (12 atoms, 54 k-points, bands at 4 k-points): 5 s on 16 vCPUs (AMD EPYC).", "HSE06 single point, 3 runs (cell with vacuum): from 67 s (36 atoms, 9 k-points) to 10 min (72 atoms, 6 k-points) on 16 vCPUs (AMD EPYC), summing to 20 min.", "Together these used 11 vCPU-hours.", "These runs were for 3 cuts of its faces together."]}}